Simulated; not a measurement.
{"formula": "CaPd3Sb", "space_group": "Imma", "property": "electric field gradients and quadrupole couplings", "method": {"name": "r²SCAN", "program": "our DFT code", "known_error": "In our tests on 74 crystals, 83 quadrupole couplings of various elements lay typically 10% from the measured ones, and within 25% four times in five, though small ones can be far off."}, "notes": ["The gradients are for atoms at rest. Vzz is the tensor's principal value of largest size. A coupling is the size of eQVzz/h, for the isotope's tabulated quadrupole moment Q (Stone, IAEA, INDC(NDS)-0833, 2021). A site's number counts its element's sites in the structure's order.", "Spin–orbit coupling is left out, which can move the gradients at and beside Sb. In our tests it moved some heavy elements' by next to nothing, and Bi's in Bi₂Se₃ by over half."], "caution": "Some of these results are doubtful; see the notes after them.", "structure": {"cell": {"a": 5.518, "b": 7.957, "c": 9.02}, "sites": [["Ca", "4e", 0, 0.25, 0.4954], ["Pd", "4e", 0, 0.25, 0.8144], ["Pd", "8g", 0.25, 0.0581, 0.25], ["Sb", "4a", 0, 0, 0]], "relaxed_in": "r²SCAN", "starting_structure": "a calculated one from the Alexandria database"}, "values": {"sites": {"Ca": {"Vzz_1e21_V_per_m2": 1.55, "asymmetry": 0.84, "isotope": "43Ca", "quadrupole_coupling_size_MHz": 1.53, "highest_NQR_line_MHz": 0.304}, "Pd1": {"Vzz_1e21_V_per_m2": 10.4, "asymmetry": 0.09, "isotope": "105Pd", "quadrupole_coupling_size_MHz": 166, "highest_NQR_line_MHz": 49.6}, "Pd2": {"Vzz_1e21_V_per_m2": 6.46, "asymmetry": 0.85, "isotope": "105Pd", "quadrupole_coupling_size_MHz": 103, "highest_NQR_line_MHz": 28.0}, "Sb": {"Vzz_1e21_V_per_m2": 12.4, "asymmetry": 0.17, "Vzz_axis": "along b", "isotope": "121Sb", "quadrupole_coupling_size_MHz": 162, "highest_NQR_line_MHz": 48.4}}}, "ground_state": {"method": "r²SCAN", "program": "our DFT code", "energy_above_hull_meV_per_atom": 84, "magnetic_order": "none"}, "notes_on_the_results": {"notes": ["By Löwdin's projections, Sb's p orbital along the axis of Vzz holds 1.10 electrons, and the two across it 1.23 each on average. These counts move charge from anions to cations, so they compare only between sites with like neighbours, and to about 0.03 electron. In our tests an imbalance of under 0.2 electron followed the gradient poorly.", "The gradient at Pd1 and Pd2 is what is left of large parts that cancel. In our repeats of gradients over 0.3 × 10²¹ V/m² that passed our other checks, our DFT code's and VASP's sizes differed by over a quarter at 3 of 36 sites of Pd and 12 of 55 of Pt.", "At Ca, Pd1 and Pd2, a coarser mesh of k-points may change the gradient by up to a quarter, or by 0.04 × 10²¹ V/m² where it is small.", "Where the asymmetry is near 1, Vzz's sign and axis say little."]}, "run_times": {"this_property": ["Our DFT code, r²SCAN single point with electric field gradients, 2 runs (10 atoms): 17 s (1,008 k-points) and 36 s (2,025 k-points) on 16 vCPUs (Intel Xeon).", "Our DFT code, r²SCAN single point (10 atoms, 500 k-points): 87 s on 4 vCPUs (Intel Xeon).", "Together these used 20 vCPU-minutes."]}}